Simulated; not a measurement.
{"formula": "Ba5Si8O21", "space_group": "C2/c", "property": "spin–orbit splittings at the band edges", "method": {"name": "r²SCAN with spin–orbit coupling", "program": "dft", "known_error": "In our tests on 11 semiconductors with no atom heavier than tellurium, r²SCAN's split-off energies were typically 5% under the measured ones (in Carrier and Wei, arXiv:cond-mat/0403409), while its gaps are usually too narrow, and its spin splittings have had only one test against measurement (Sakano et al., arXiv:1205.3005)."}, "notes": ["The bands, and so the gap, were made self-consistent with spin–orbit coupling, with no atom moved.", "The crystal has an inversion, which with time reversal keeps every level twofold, so no band's spins are split.", "The remaining notes are on the crystal's structure and ground state.", "The gap in r²SCAN is typically 20 to 30% too narrow, by our tests."], "structure": {"cell": {"a": 32.902, "b": 4.706, "c": 13.919, "beta": 98.02}, "sites": [["Ba", "4a", 0, 0, 0], ["Ba", "8f", 0.1119, 0.4835, 0.4445], ["Ba", "8f", 0.2181, 0.02, 0.8836], ["Si", "8f", 0.0494, 0.0774, 0.777], ["Si", "8f", 0.0714, 0.4271, 0.1608], ["Si", "8f", 0.1651, 0.4393, 0.209], ["Si", "8f", 0.193, 0.0592, 0.6012], ["O", "4e", 0, 0.9452, 0.25], ["O", "8f", 0.0435, 0.5032, 0.0624], ["O", "8f", 0.0627, 0.4083, 0.7598], ["O", "8f", 0.0649, 0.0086, 0.3859], ["O", "8f", 0.0676, 0.0921, 0.1896], ["O", "8f", 0.1194, 0.4802, 0.1466], ["O", "8f", 0.1599, -0.0234, 0.0062], ["O", "8f", 0.1677, 0.5139, 0.3204], ["O", "8f", 0.18, 0.1109, 0.1971], ["O", "8f", 0.1957, 0.3882, 0.6458], ["O", "8f", 0.2388, -0.0089, 0.581]], "relaxed_in": "r²SCAN", "starting_structure": "a measured one from the Crystallography Open Database"}, "values": {"r²SCAN_gap_without_the_coupling_eV": 5.22, "r²SCAN_gap_with_the_coupling_eV": 5.22, "valence_top_at": "Γ", "conduction_bottom_at": "Γ", "valence_spin_splitting_meV": 0, "valence_spin_splitting_coefficient_α_eV_Å": 0, "conduction_spin_splitting_meV": 0, "conduction_spin_splitting_coefficient_α_eV_Å": 0}, "ground_state": {"method": "r²SCAN", "program": "dft", "energy_above_hull_meV_per_atom": 4, "magnetic_order": "none"}, "notes_on_the_results": {"notes": ["Without the coupling, neither edge is a threefold level that lies clear of the other bands, so no split-off energy is given."]}, "run_times": {"this_property": ["r²SCAN+SOC single point with band energies (68 atoms, 10 k-points, with a search for the band edges over many further k-points): 80 s on 16 vCPUs (AMD EPYC)."]}}